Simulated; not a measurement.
{"formula": "Sm2Ta2O7Cl2", "space_group": "C2/m", "property": "band gap", "method": {"name": "HSE06, without phonons or spin–orbit coupling, but for the values that name the coupling", "program": "our DFT code"}, "notes": ["Real 4f levels can lie within the gap, and absorb light below it.", "Coordinates of k are in the reciprocal axes of the conventional cell.", "The remaining notes are on the crystal's structure and ground state.", "Sm is calculated as trivalent, with its 4f electrons held in the core, so their moment and levels are left out. Its PAW file is pslibrary's, regenerated with an added f projector that was set by agreement with VASP.", "Sm's empty 4f level may really lie below the conduction band, and narrow the gap.", "The ground state's values with spin–orbit coupling are our DFT code's without it, plus the changes that VASP finds in r²SCAN, since our DFT code can't add it with our PAW files that hold 4f electrons in the core."], "values": {"band_gap_eV": 4.67, "gap_type": "indirect", "valence_top_at": "zone-boundary point k = (1, 0, −0.5)", "conduction_bottom_at": "zone-boundary point k = (1, 0, 0)", "least_direct_gap_eV": 4.72, "least_direct_gap_at": "Γ", "band_gap_with_spin_orbit_eV": 4.6, "least_direct_gap_with_spin_orbit_eV": 4.64}, "structure": {"cell": {"a": 15.309, "b": 3.902, "c": 6.87, "beta": 113.84}, "sites": [["Sm", "4i", 0.3071, 0, 0.3369], ["Ta", "4i", 0.0348, 0, 0.2994], ["O", "2a", 0, 0, 0], ["O", "4i", 0.0819, 0, 0.6547], ["O", "4i", 0.1761, 0, 0.4333], ["O", "4i", 0.4532, 0, 0.6592], ["Cl", "4i", 0.3211, 0, 0.9342]], "relaxed_in": "r²SCAN", "starting_structure": "a calculated one from the Materials Project"}, "ground_state": {"method": "r²SCAN", "program": "our DFT code", "energy_above_hull_meV_per_atom": 0, "band_gap_eV": 3.72, "band_gap_with_spin_orbit_eV": 3.65, "magnetic_order_without_4f_moments": "none"}, "notes_on_the_results": {"notes": ["The gap with spin–orbit coupling is HSE06's, less the 0.07 eV that the coupling takes from the gap in VASP's r²SCAN on this structure. That is only an estimate. The least direct gap with it is estimated in the same way. The coupling can't be added in our DFT code, since our PAW files with 4f electrons in the core are only scalar-relativistic."], "on_the_method": {"known_error": "In our tests on 35 oxides of early transition metals to which it gave over 4 eV, HSE06's gap was always wider than the measured one, mostly an edge of absorption, by 1.0 eV on average."}}, "run_times": {"this_property": ["Our DFT code, HSE06 single point with band energies (13 atoms, 36 k-points, bands at 6 k-points): 76 s on 16 vCPUs (AMD EPYC)."]}}